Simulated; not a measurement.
{"formula": "Sc4Ti3O12", "space_group": "P1", "property": "Seebeck coefficient against doping and temperature", "of": {"carriers": "electrons"}, "method": {"name": "Boltzmann equation at a constant relaxation time, on HSE06's bands with spin–orbit coupling, as our own script fitted them to its levels and r²SCAN's", "program": "The DFT code and BoltzTraP2 26.3.1", "known_error": "In our only tests with gaps over 1 eV in r²SCAN, on three oxides and TiCoSb, whose gaps reach 2.2 eV, it fell short of all 14 measured coefficients, typically by a third."}, "notes": ["BoltzTraP2 interpolated the bands from 267 k-points that symmetry leaves distinct, and misses further points near the edges by about 1 meV.", "Each mass is that of one parabolic band with as many electrons and the same conductivity or Seebeck coefficient.", "The values without an axis are for grains of all orientations side by side. In so low a symmetry the axes are the conductivity's principal ones, which are found anew at each doping and temperature.", "While one sign of carrier conducts, the coefficient depends on how the relaxation time changes with energy, and not on its length. The second set of values has scattering in proportion to the density of states, which in doped crystals missed measurements by more, nearly always falling short, and sometimes had the wrong sign.", "Doping only moves the Fermi level in the static crystal's bands, which is crude at 10²¹ per cm³. Phonon drag and polarons are left out, and whether the crystal can be so doped or so heated isn't calculated.", "The remaining notes are on the crystal's structure and ground state.", "In a wide-gap oxide of Ti, V, Nb, Ta, Mo or W, the gap in r²SCAN is typically 0 to 15% below the measured edge of absorption, by our tests."], "caution": "Some of these results are doubtful; see the notes after them.", "structure": {"cell": {"a": 5.9, "b": 5.964, "c": 6.047, "alpha": 99.46, "beta": 99.46, "gamma": 99.23}, "sites": [["Sc", "1a", 0, 0, 0], ["Sc", "1a", 0.0885, 0.5581, 0.2518], ["Sc", "1a", 0.5379, 0.2988, 0.193], ["Sc", "1a", 0.6964, 0.826, 0.4801], ["Ti", "1a", 0.237, 0.0824, 0.5354], ["Ti", "1a", 0.3799, 0.6953, 0.8724], ["Ti", "1a", 0.7577, 0.3969, 0.7302], ["O", "1a", 0.0671, 0.5955, 0.8984], ["O", "1a", 0.2057, 0.261, 0.2992], ["O", "1a", 0.3012, 0.7737, 0.5581], ["O", "1a", 0.3524, 0.9964, 0.9846], ["O", "1a", 0.4299, 0.3697, 0.7609], ["O", "1a", 0.4641, 0.6295, 0.1807], ["O", "1a", 0.5731, 0.126, 0.4758], ["O", "1a", 0.7016, 0.7491, 0.8108], ["O", "1a", 0.8083, 0.2817, 0.022], ["O", "1a", 0.8169, 0.5037, 0.4577], ["O", "1a", 0.9669, 0.8691, 0.286], ["O", "1a", 0.987, 0.1101, 0.6848]], "relaxed_in": "r²SCAN", "starting_structure": "a calculated one from the Alexandria database"}, "values": {"net_doping_per_cm3": [1e+18, 1e+19, 1e+20, 1e+21], "seebeck_coefficient_microvolt_per_K": {"300 K": [-660, -462, -269, -103], "600 K": [-754, -555, -358, -169], "900 K": [-802, -604, -406, -212]}, "seebeck_coefficient_with_scattering_by_density_of_states_microvolt_per_K": {"300 K": [-582, -384, -194, -40], "600 K": [-685, -487, -290, -103], "900 K": [-743, -545, -347, -154]}, "seebeck_coefficient_by_axis_microvolt_per_K": {"best conducting": {"300 K": [-670, -472, -279, -111], "600 K": [-759, -560, -363, -172], "900 K": [-801, -603, -405, -208]}, "second": {"300 K": [-659, -461, -268, -97], "600 K": [-747, -549, -351, -161], "900 K": [-796, -598, -400, -205]}, "third": {"300 K": [-618, -420, -225, -64], "600 K": [-744, -546, -350, -181], "900 K": [-829, -631, -434, -250]}}, "conductivity_over_relaxation_time_1e18_per_ohm_m_s": {"300 K": [0.0071, 0.071, 0.69, 5.3], "600 K": [0.0042, 0.042, 0.41, 3.4], "900 K": [0.0027, 0.027, 0.26, 2.4]}, "conductivity_over_relaxation_time_by_axis_1e18_per_ohm_m_s": {"best conducting": {"300 K": [0.012, 0.12, 1.2, 9.7], "600 K": [0.0075, 0.075, 0.73, 6.3], "900 K": [0.0048, 0.048, 0.48, 4.3]}, "second": {"300 K": [0.0067, 0.067, 0.65, 4.9], "600 K": [0.0038, 0.038, 0.37, 3.1], "900 K": [0.0024, 0.024, 0.23, 2.0]}, "third": {"300 K": [0.0027, 0.027, 0.24, 1.2], "600 K": [0.0012, 0.012, 0.12, 0.9], "900 K": [0.00082, 0.0081, 0.08, 0.72]}}, "fermi_level_above_the_conduction_band_bottom_eV": {"300 K": [-0.13, -0.07, -0.01, 0.07], "600 K": [-0.34, -0.22, -0.1, 0.03], "900 K": [-0.58, -0.4, -0.22, -0.03]}, "conductivity_mass_in_electron_masses": {"300 K": [4.0, 4.0, 4.1, 5.3], "600 K": [6.8, 6.8, 6.9, 8.2], "900 K": [11, 11, 11, 12]}, "seebeck_mass_in_electron_masses": {"300 K": [3.6, 3.6, 3.7, 3.7], "600 K": [3.8, 3.8, 3.7, 3.7], "900 K": [3.6, 3.7, 3.6, 3.5]}, "highest_power_factor_over_relaxation_time_1e10_W_per_m_K2_s": {"300 K": 6.7, "600 K": 9.9, "900 K": 11}, "doping_at_that_power_factor_per_cm3": {"300 K": 4e+20, "600 K": 8e+20, "900 K": 1e+21}, "seebeck_coefficient_at_that_power_factor_microvolt_per_K": {"300 K": -159, "600 K": -184, "900 K": -212}, "gap_of_these_bands_eV": 4.56}, "ground_state": {"method": "r²SCAN", "program": "dft", "energy_above_hull_meV_per_atom": 16, "magnetic_order": "none"}, "notes_on_the_results": {"notes": ["The bands are r²SCAN's, corrected by a fit to HSE06's own levels at 44 k-points. Near the edges the fit misses a point that is left out of it by about 4 meV, on average.", "The bands have a gap of 4.56 eV, against a gap of 3.31 eV in r²SCAN with spin–orbit coupling.", "Within 0.3 eV of their bottom, the conduction bands have minima at the zone-boundary point k = (0.5, 0, 0) (one valley), at a point near k = (−0.47, 0.43, 0.2) (2 valleys, 0.20 eV higher) and at Γ (one valley, 0.21 eV higher). Here k is in the reciprocal axes of the conventional cell. Valleys with a barrier of under 15 meV between them count as one.", "The highest power factor is sought among the dopings of 10¹⁷ to 10²¹ per cm³ that give the coefficient the carriers' own sign, and leave the Fermi level within 0.5 eV of the gap. At 900 K it is still rising at one of those limits."]}, "run_times": {"this_property": ["r²SCAN+SOC single point with band energies, 6 runs (19 atoms, 48 k-points): from 39 s (bands at 14 k-points) to 1.9 min (bands at 90 k-points) on 16 vCPUs (Intel Xeon), summing to 6.8 min.", "Gaussian-process model of a hybrid's correction to the bands, 3 runs: 2 to 3 s each on 4 vCPUs (AMD EPYC), summing to 7 s.", "HSE06+SOC single point with band energies, 3 runs (19 atoms, 3×3×3 k-mesh, light settings): from 4.0 min to 11 min (both of those: bands at 9 k-points) on 16 vCPUs (Intel Xeon), summing to 21 min.", "BoltzTraP2, band interpolation and Boltzmann transport (19 atoms, 36 bands, 267 irreducible k-points): 11 s on 4 vCPUs (AMD EPYC).", "BoltzTraP2, band interpolation and search for valleys (19 atoms, 36 bands, 267 irreducible k-points): 2 s on 4 vCPUs (AMD EPYC).", "Together these used 7.3 vCPU-hours."]}}